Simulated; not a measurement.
{"formula": "Ge5Si11", "space_group": "P1", "property": "surface energy and band edges", "of": {"face": "(0 0 1)", "terminations": ["half a plane of Ge, with Si at 0.13 Å, Ge at 0.61 Å and Ge at 0.80 Å beneath it as cut", "half a plane of Ge, with Si at 0.52 Å, Ge at 0.63 Å and Si at 1.17 Å beneath it as cut"]}, "method": {"name": "r²SCAN on a slab, with HSE06 for the band edges that are marked so", "program": "dft", "known_error": "In our tests on ten faces, ionisation energies were on average 0.4 eV off in HSE06 and 0.8 in r²SCAN, and up to 1.1 and 1.7 too low (MgO), and seven faces' affinities 0.3 and 0.4 eV off on average, and up to 0.9 and 1.2; the surface energy is untested."}, "notes": ["The band edges are the crystal's own, and leave out the face's states in the gap, which either side may hold.", "The cut leaves half of one plane on each side, and a face that ends in a whole plane can have very different values.", "The cut breaks 6.9 Ge–Si (2.39 to 2.41 Å), 2.3 Ge–Ge (2.44 to 2.45 Å) and 1.5 Si–Si (2.35 Å) bonds per nm², for the two new faces together.", "The slab's two sides differ, so its energy and stress are their means, and any pair of numbers is in the order of the terminations.", "The slab is bare and stoichiometric. A learned potential (PET-OMat) chose its cut and starting positions, from which r²SCAN relaxed it, with its middle held. A reconstruction may have been missed."], "caution": "Some of these results are doubtful; see the notes after them.", "structure": {"cell": {"a": 6.746, "b": 10.303, "c": 10.304, "alpha": 81.78, "beta": 83.73, "gamma": 70.9}, "sites": [["Ge", "1a", 0, 0, 0], ["Ge", "1a", 0.0012, 0.2508, 0.2502], ["Ge", "1a", 0.0026, 0.8747, 0.3741], ["Ge", "1a", 0.3693, 0.6746, 0.7389], ["Ge", "1a", 0.3714, 0.4253, 0.4812], ["Ge", "1a", 0.3719, 0.0438, 0.6136], ["Ge", "1a", 0.4946, 0.4347, 0.6924], ["Ge", "1a", 0.5025, 0.1852, 0.4356], ["Ge", "1a", 0.8723, 0.7317, 0.5513], ["Ge", "1a", 0.8784, 0.3564, 0.674], ["Si", "1a", 0.0007, 0.6251, 0.1264], ["Si", "1a", 0.0001, 0.375, 0.8794], ["Si", "1a", 0.3711, 0.2931, 0.8656], ["Si", "1a", 0.3738, 0.547, 0.1103], ["Si", "1a", 0.3793, 0.17, 0.2312], ["Si", "1a", 0.3799, 0.7965, 0.3584], ["Si", "1a", 0.379, 0.9192, 0.9876], ["Si", "1a", 0.4967, 0.8105, 0.562], ["Si", "1a", 0.4994, 0.3132, 0.0637], ["Si", "1a", 0.4984, 0.0608, 0.8182], ["Si", "1a", 0.5018, 0.9369, 0.188], ["Si", "1a", 0.502, 0.5654, 0.3093], ["Si", "1a", 0.5016, 0.6868, 0.9424], ["Si", "1a", 0.8707, 0.2367, 0.0467], ["Si", "1a", 0.8692, 0.9836, 0.7971], ["Si", "1a", 0.8729, 0.8577, 0.1716], ["Si", "1a", 0.8732, 0.4874, 0.2966], ["Si", "1a", 0.874, 0.608, 0.9261], ["Si", "1a", 0.878, 0.1089, 0.4239], ["Si", "1a", 0.9922, 0.7503, 0.7564], ["Si", "1a", 0.9958, 0.4991, 0.4983], ["Si", "1a", 0.9956, 0.1209, 0.6269]], "relaxed_in": "r²SCAN", "starting_structure": "a calculated one from the Open Quantum Materials Database", "slab": {"atoms": 192, "thickness_A": 30.5, "surface_cell": {"a": 10.3, "b": 13.49, "gamma": 70.9}}}, "values": {"mean_surface_energy_J_per_m2": 1.43, "ionisation_energy_eV": [4.93, 4.95], "electron_affinity_eV": [4.19, 4.21], "ionisation_energy_hse06_eV": [5.09, 5.1], "electron_affinity_hse06_eV": [4.01, 4.03], "empty_surface_states_below_conduction_bottom_eV": 0.54, "mean_tensile_surface_stress_averaged_over_directions_N_per_m": 1.9, "outer_atoms_move_out_from_slab_middle_A": [{"Ge": -0.15}, {"Ge": -0.23}]}, "ground_state": {"method": "r²SCAN", "program": "dft", "energy_above_hull_meV_per_atom": 7, "magnetic_order": "none"}, "notes_on_the_results": {"notes": ["Relaxing forms new Si–Si bonds of 2.53 Å in place of severed ones.", "It moves Si atoms by up to 1.0 Å, so the values are of a face that has rearranged, and may no longer end as it was cut.", "The slab has a gap of at most 0.2 eV, because its faces have states of their own or charge passes between them. Moments or a larger reconstruction could widen the gap and lower the energy.", "Another cut of this face gives 1.48 J/m², as the mean of its two sides.", "The remaining notes are on the crystal's structure and ground state.", "At its size, the gap in r²SCAN is typically 20 to 40% too narrow, by our tests, and can be under half the real one."]}, "run_times": {"this_property": ["The learned potential PET-OMat, first guess at the structure, which DFT may not use (32 atoms): 9 s on 4 vCPUs (Intel Xeon).", "The learned potential PET-OMat, screening and relaxations of candidate slabs, 5 runs: from 1.9 min (at most 128 atoms, 1 face) to 11 min (at most 128 atoms, 15 faces) on 16 vCPUs (AMD EPYC), summing to 24 min.", "r²SCAN single point, 30 runs: from 21 s (64 atoms, 6 k-points, cell with vacuum) to 19 min (192 atoms, 30 k-points, cell with vacuum) on 16 vCPUs, summing to 2.2 h.", "r²SCAN single point, 3 runs: from 5 s (64 atoms, 36 k-points) to 7 s (64 atoms, 54 k-points, cell with vacuum) on one H100 GPU, summing to 18 s.", "r²SCAN relaxation in a fixed cell, 13 runs (cell with vacuum): from 80 s (64 atoms, 12 k-points, 7 steps) to 12 min (192 atoms, 12 k-points, 6 steps) on 16 vCPUs, summing to 63 min.", "r²SCAN relaxation in a fixed cell (128 atoms, 6 k-points, cell with vacuum, 7 steps): 9 s on one H100 GPU.", "HSE06 single point with band energies (32 atoms, 16 k-points, bands at 7 k-points): 60 s on 32 vCPUs (AMD EPYC).", "r²SCAN single point with band energies, 3 runs: from 12 s (32 atoms, 32 k-points, bands at 1 k-point) to 12 min (192 atoms, 9 k-points, bands at 14 k-points, cell with vacuum) on 16 vCPUs (AMD EPYC), summing to 12 min.", "HSE06 single point, 2 runs (128 atoms, cell with vacuum): 72 min (4 k-points) and 2.3 h (3 k-points) on 32 vCPUs.", "HSE06 single point, 3 runs (64 atoms, 6 k-points, cell with vacuum): 35 to 39 min each on 16 vCPUs (AMD EPYC), summing to 1.8 h.", "Together these used 203 vCPU-hours and 27 s of an H100.", "These runs were for 5 cuts of its faces together."]}}